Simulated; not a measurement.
{"formula": "Sc2Ni2Ge", "space_group": "Immm", "property": "optical response and colour of a metal", "method": {"name": "r²SCAN", "program": "dft", "known_error": "In our tests on 21 metals, its reflectance near 633 nm missed the measured one by 4 percentage points in the median, but by 19 to 28 in copper, TiN and AuAl₂, and in an earlier test by 38 in VN."}, "notes": ["The spectrum is that of independent particles, without local fields or spin–orbit coupling. The free electrons' damping isn't calculated, but taken as 0.1 eV. The transitions between bands are smeared by 0.1 eV, and their lifetimes, which would smooth peaks and dips, are left out.", "A reflectance is a flat surface's at normal incidence, and the colour is that of its mirror reflection in daylight. They and ε are means over polarisations. The film is free-standing and has that mean ε, and the sunlight is AM1.5G. The sphere is far smaller than the wavelength, and a value for a range is a mean over photon energy.", "The lowest plasmon is taken as the first energy at which ε₁ rises through zero with an ε₂ under 2, or under 5 if that zero is sharp. The strongest peak of energy loss can lie far higher. Over 8 eV ε₁ often grazes zero, so the plasmon can be many eV wide, and another zero could have counted. Its energy hasn't been tested against measurement."], "structure": {"cell": {"a": 4.011, "b": 5.034, "c": 7.746}, "sites": [["Sc", "4i", 0, 0, 0.3009], ["Ni", "4g", 0, 0.2654, 0], ["Ge", "2b", 0, 0.5, 0.5]], "relaxed_in": "r²SCAN", "starting_structure": "a guess, made by putting other elements into a known structure and scaling its cell"}, "values": {"unscreened_plasma_energy_of_free_electrons_eV": 4.16, "least_unscreened_plasma_energy_over_polarisations_eV": 2.44, "polarisation_of_plasmon_and_onset": "along a", "lowest_plasmon_eV": 14.86, "interband_onset_eV": null, "reflectance_percent": {"450 nm": 48, "550 nm": 47, "633 nm": 50, "650 nm": 51}, "permittivity_at_633_nm": {"ε1": 1.3, "ε2": 18}, "interband_ε2": {"0.5 eV": 30, "0.75 eV": 39, "1 eV": 24, "1.25 eV": 22, "1.5 eV": 22, "2 eV": 17, "3 eV": 12, "5 eV": 8.1}, "colour_CIELAB": {"L*": 75, "a*": 1, "b*": 0, "C*": 1}, "sunlight_absorbed_by_an_opaque_piece_percent": 45, "daylight_through_a_10_nm_film_percent": 27, "width_of_hyperbolic_range_eV": 0.0, "absorption_of_a_small_sphere_in_water_um2_per_um3": {"400 to 700 nm": 16, "700 to 1350 nm": 6.2}, "mean_interband_ε2_from_800_to_2500_nm": 28}, "ground_state": {"method": "r²SCAN", "program": "dft", "energy_above_hull_meV_per_atom": 47, "magnetic_order": "none"}, "notes_on_the_results": {"notes": ["The free electrons' plasma energy is 4.16 eV (5.1 along a, 2.4 along b and 4.4 along c). The plasmon is given for light polarised along a, where the crystal conducts best. That polarisation's ε₁ first rises through zero at 2.07 eV, but with an ε₂ of 9.9 that is too damped to count as a plasmon. The lowest zero that is sharp, or has little loss, is the plasmon at 14.86 eV.", "Up to 8 eV, the mean ε₂ of the transitions between bands has local peaks of 40 at 0.7 eV and 5.6 at 7.1 eV. For light polarised along a, the ε₂ of the transitions between bands is already over 1 at 0.3 eV, the lowest energy that is looked at, so no onset is given. A clear window, in which it stays under 1 just above the plasmon, is looked for only where the plasmon lies under 5 eV.", "At 633 nm, by axis, ε is −1.8 + 11i along a, 4.5 + 29i along b and 1.3 + 13i along c. Depending on the polarisation, it reflects 47% along a, 57% along b and 45% along c, a contrast of 12 points.", "The absorption of a small sphere of it in water has no strong, clear peak between 0.5 and 5 eV, but rises to 64 μm² per μm³ by 5 eV. The sphere's plasmon needs ε₁ near −3.5 and a small ε₂.", "From 2.11 eV to 3.89 eV, ε₁ is negative for one polarisation and positive for another, and that is the widest of several such stretches. But to count as hyperbolic it has to be larger in size than ε₂ in both, and no such range is 0.05 eV wide. Within that stretch it comes nearest at 3.24 eV, where ε is 4.7 + 12i along a, −2.8 + 13i along b and 1.7 + 13i along c."]}, "run_times": {"this_property": ["r²SCAN single point with independent-particle optics (5 atoms, 864 k-points, 82 bands, k·p interpolation between the k-points): 92 s on 4 vCPUs (Intel Xeon)."]}}